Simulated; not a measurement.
{"formula": "Na3Ce3SnS8", "space_group": "R-3m", "property": "orbital make-up of the electronic states", "method": {"name": "r²SCAN+rVV10, with Löwdin's projections of the states", "program": "our DFT code", "known_error": "In our tests on 61 crystals, our DFT code and VASP agreed within 0.05 eV on a centre and 1 point on a share nine times in ten, but another choice of orbitals often changes a share by 10 to 60% of itself, and typically moves a centre by 0.1 eV, or by 0.3 for an early metal's d and 0.7 for a metal's p."}, "notes": ["Our DFT code projects the states on free atoms' orbitals, made orthogonal by Löwdin's method, and our own script averages over energy, so counts and shares are approximate.", "A shell's centre is the mean energy of the middle 80% of its filled states, over all its element's atoms, and its marks are the means around their 10% and 90% points. Its count includes its share of the bonds, so a formally empty shell has one too.", "Energies are from the Fermi level, and states are counted down to −12 eV, or −17 for Ce 5d, Sn 5s, Sn 5p and S 3p. A shell may have gaps between its marks, so its centre is a mean and needn't be a level. Weight in a distant band can pull a mark far out, and the centre too.", "Densities of states are of both spins, and are converged to about 5%, except beside narrow peaks and in dips. Those at the Fermi level are averaged over about 0.1 eV, so beside a steep edge they take in its tail.", "The rest of the states lies in shells that aren't named, such as most elements' outer s, or in no orbital, as between the atoms. Most metals' empty p shells aren't projected on, so their neighbours' counts and shares take in part of that weight.", "The d shell of Ce is wide enough to take in part of the neighbours' states, so its weight in the filled states and at the Fermi level can be too high.", "These states are calculated without spin–orbit coupling, which would split Ce 4f and Sn 5p.", "The remaining notes are on the crystal's structure and ground state.", "r²SCAN leaves the 4f electron of trivalent Ce at the Fermi level, which can make an insulator a metal. A partly filled 4f shell has several states in r²SCAN, and a calculation can end in one that is up to 0.1 eV per atom above the lowest.", "r²SCAN+rVV10 can give a metal moments that are too large, or that the real one lacks, and can choose the wrong order."], "caution": "The crystal's structure or ground state is in some doubt; see the notes after the results.", "values": {"filled_shells": {"Ce 5d": {"electrons_per_atom": 1.8, "centre_eV": null, "lower_mark_eV": null, "upper_mark_eV": -2.3}, "Ce 4f": {"electrons_per_atom": 1.2, "centre_eV": -0.44, "lower_mark_eV": -2.4, "upper_mark_eV": 0.0}, "Sn 5s": {"electrons_per_atom": 1.3, "centre_eV": -8.13, "lower_mark_eV": -13.5, "upper_mark_eV": -3.8}, "Sn 5p": {"electrons_per_atom": 1.9, "centre_eV": null, "lower_mark_eV": null, "upper_mark_eV": -3.6}, "S 3p": {"electrons_per_atom": 4.7, "centre_eV": -2.89, "lower_mark_eV": -4.3, "upper_mark_eV": -2.0}}, "states_at_the_fermi_level_per_eV_per_atom": null, "mean_states_per_eV_per_atom_in_ranges_from_the_fermi_level": {"−1.5 to 0 eV": 0.13, "−0.3 to 0 eV": 0.65, "0 to 0.3 eV": 0.16, "0 to 1.5 eV": 0.5}, "shares_at_the_fermi_level_percent": {"Ce 4f": 92, "Ce 5d": 3, "S 3p": 2, "Sn 5s": 2, "the rest": 1}, "states_at_the_fermi_level_per_eV_per_atom_of_its_element": null}, "structure": {"cell": {"a": 8.138, "c": 19.667}, "sites": [["Na", "9d", 0.5, 0, 0.5], ["Ce", "9e", 0.5, 0, 0], ["Sn", "3a", 0, 0, 0], ["S", "6c", 0, 0, 0.2543], ["S", "18h", 0.1781, 0.8219, 0.5915]], "relaxed_in": "r²SCAN+rVV10", "starting_structure": "a calculated one from the Alexandria database"}, "ground_state": {"method": "r²SCAN+rVV10", "program": "our DFT code", "energy_above_hull_meV_per_atom": 48, "magnetic_order": "antiferromagnetic", "kind_of_order_is_decided_in_this_method": false}, "notes_on_the_results": {"notes": ["Part of Ce 5d lies far down, among the s bands, which pull its lower mark down to −12.7 eV, and can pull its centre too, which comes out at −4.35 eV, so neither is given as a value.", "Part of Sn 5p lies far down, among the s bands, which pull its lower mark down to −12.8 eV, and can pull its centre too, which comes out at −6.25 eV, so neither is given as a value.", "No value is given for the states at the Fermi level, since the states vary too steeply with energy there for an average to describe them.", "Within 1.5 eV of the Fermi level the density of states, per eV and atom and averaged over about 0.1 eV, is highest (2.14) at +1.05 eV. It stays above half of that from +0.93 to +1.18 eV. Unaveraged, it is under 0.002, as in a gap or a very light band, from about −1.75 to −0.50 eV.", "The remaining notes are on the crystal's structure and ground state.", "The magnetic order is undecided, since the lowest states are too close to rank with confidence.", "The magnetic order is in doubt, since the runs that ranked the orders may have filled the orbitals differently."]}, "run_times": {"this_property": ["Our DFT code, r²SCAN+rVV10 single point with density of states (30 atoms, 75 k-points, 384-point k-mesh for the density of states, spin-polarised): 50 min on 16 vCPUs (Intel Xeon).", "Our DFT code, r²SCAN+rVV10 single point with density of states (30 atoms, 245 k-points, 384-point k-mesh for the density of states, spin-polarised): 61 min on 32 vCPUs (Intel Xeon).", "Our DFT code, r²SCAN+rVV10 single point with density of states, with its SCF unconverged (30 atoms, 245 k-points, 384-point k-mesh for the density of states, spin-polarised): 41 min on 16 vCPUs (Intel Xeon).", "Together these used 57 vCPU-hours."]}}